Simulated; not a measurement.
{"formula": "CsPb2CrBr8", "space_group": "P-1", "property": "relaxed structure and formation energy", "method": {"name": "r²SCAN+U+rVV10 (U = 1 eV on Cr)", "program": "dft", "known_error": "On oxides and halides with a U in our tests, it missed measured formation enthalpies by 0.03 eV per atom and volumes by 2% on average. Its competing phases and elements may have used any of our builds. Put on one zero, their energies agreed within 0.13 meV per atom in nine of ten, but about one magnetic run in fifty ended in another state."}, "notes": ["A learned potential took the relaxation's first steps, and DFT finished it. No distortion of lower symmetry was looked for, except any that an order of spins or orbitals brings, so the crystal may be unstable against one.", "The values with spin–orbit coupling rest on a further run, with no atom moved and the spins started along c. All the others leave it out. In our tests on four compounds of Pb, formation energies lay 0.12 eV per atom below measured enthalpies on average without the coupling, and 0.03 below with it.", "The hull is built from a list of measured and predicted phases of these elements, in the same method. Most of those were relaxed by a learned potential and then loosely by DFT, which in a few left the potential's cell as it was.", "The energies of the metals with a U, and of O₂, F₂ and Cl₂, each have a shift that is fitted to measured formation enthalpies.", "A label such as Br1 counts that element's sites, in the structure's order.", "The formation energy is relative to bcc Cs, fcc Pb, Cr's fitted energy and solid Br₂.", "Our list of phases has no other structure of this formula, so none was compared.", "Its gap is called direct or indirect in the zone of the magnetic cell, which is twice as large as the crystal's primitive cell and folds its bands.", "In our tests on five chlorides and bromides, the gap in r²SCAN with a U was up to 1.5 eV too narrow.", "r²SCAN+U+rVV10 can choose the wrong magnetic order, or give one to a crystal that really has none."], "structure": {"cell": {"a": 7.05, "b": 7.022, "c": 8.413, "alpha": 71.96, "beta": 91.63, "gamma": 91.91}, "sites": [["Cs", "1a", 0, 0, 0], ["Pb", "2i", 0.4589, 0.4838, 0.2641], ["Cr", "1g", 0, 0.5, 0.5], ["Br", "2i", 0.0306, 0.4443, 0.2186], ["Br", "2i", 0.2524, 0.7734, 0.4222], ["Br", "2i", 0.2458, 0.2401, 0.6167], ["Br", "2i", 0.4811, 0.7849, 0.9377]], "relaxed_in": "r²SCAN+U+rVV10 (U = 1 eV on Cr)", "before_relaxation": {"source": "a calculated one from the Alexandria database", "space_group": "P-1", "cell": {"a": 7.276, "b": 7.543, "c": 8.481, "alpha": 73.14, "beta": 89.23, "gamma": 88.51}, "sites": [["Cs", "1a", 0, 0, 0], ["Pb", "2i", 0.4584, 0.4876, 0.2624], ["Cr", "1g", 0, 0.5, 0.5], ["Br", "2i", 0.0526, 0.45, 0.2197], ["Br", "2i", 0.2374, 0.7505, 0.4303], ["Br", "2i", 0.2514, 0.2622, 0.616], ["Br", "2i", 0.4715, 0.7734, 0.9451]]}}, "values": {"formation_energy_eV_per_atom": -1.206, "energy_above_hull_meV_per_atom": 22, "band_gap_eV": 2.18, "gap_is_direct": false, "least_direct_gap_eV": 2.22, "density_g_per_cm3": 5.2, "volume_Å3_per_atom": 32.98, "magnetic_order": "antiferromagnetic", "kind_of_order_is_decided_in_this_method": true, "net_moment_μB_per_formula_unit": 0.0, "formation_energy_with_spin_orbit_eV_per_atom": -1.158, "band_gap_with_spin_orbit_eV": 2.14, "dimensions_of_bonding": 3, "is_polar": false, "nearest_neighbours_Å": {"Cr–Br": 2.51, "Pb–Br": 2.91, "Cs–Br": 3.61}, "neighbours": {"Cs": "12 Br at 3.61 to 4.08 Å", "Pb": "7 Br at 2.91 to 3.37 Å", "Cr": "6 Br (2 at 2.51, 2 at 2.52 and 2 at 2.53 Å) [CrBr₆ octahedron]", "Br1": "1 Cr at 2.53 Å, 1 Pb at 3.05 Å (Cr–Br–Pb 87°) and 2 Cs at 3.77 and 4.08 Å", "Br2 and Br3": "1 Cr at 2.51 to 2.52 Å, 2 Pb at 3.15 to 3.37 Å and 1 Cs at 3.61 to 3.83 Å", "Br4": "2 Pb at 2.91 and 2.95 Å (98° apart) and 2 Cs at 3.87 and 3.99 Å"}, "shortest_distances_of_other_pairs_Å": {"Pb–Cr": 3.87}, "lowest_mixture_of_other_formulas": [{"formula": "CsPb2Br5", "space_group": "I4/mcm", "share_of_atoms": 0.667, "formation_energy_eV_per_atom": -1.345, "structure_is_from": "the Materials Project"}, {"formula": "CrBr3", "space_group": "R-3", "share_of_atoms": 0.333, "formation_energy_eV_per_atom": -0.996, "structure_is_from": "the Materials Project"}], "energy_above_that_mixture_meV_per_atom": 22}, "notes_on_the_results": {"notes": ["Through its 7 Br, Pb shares faces with 1 Pb and 1 Cr, and edges with 1 Pb and 1 Cr. Through its 6 Br, Cr shares faces with 2 Pb, and edges with 2 Pb. That count leaves out Cs.", "Occupations of the d shells' natural orbitals, out of 1 for each spin, with U = 1 eV on Cr: Cr, majority 0.99 × 3, 0.43, 0.42 and minority 0.26, 0.25, 0.07 × 3."]}, "run_times": {"relaxation_and_ground_state": ["The learned potential PET-OMat, first guess at the structure, which DFT may not use (12 atoms): 9 s on 4 vCPUs (AMD EPYC).", "r²SCAN+U+rVV10 single point, 21 runs (spin-polarised): from 7 s (12 atoms, 24 k-points, light settings) to 99 s (24 atoms, 60 k-points) on 16 vCPUs (Intel Xeon), summing to 6.4 min.", "r²SCAN+U+rVV10 single point, 3 runs (12 atoms, 18 k-points, light settings): from 19 s (spin-polarised) to 20 s on 4 vCPUs (Intel Xeon), summing to 58 s.", "r²SCAN+U+rVV10 relaxation, 2 runs (12 atoms, 24 k-points, spin-polarised): 12 s (2 steps) and 54 s (9 steps) on 16 vCPUs (Intel Xeon).", "r²SCAN+U+rVV10 single point with band energies, 5 runs (24 atoms, spin-polarised): from 24 s (12 k-points, bands at 13 k-points) to 1.7 min (60 k-points, bands at 69 k-points) on 16 vCPUs (Intel Xeon), summing to 4.7 min.", "r²SCAN+U+rVV10+SOC single point with band energies (24 atoms, 12 k-points, bands at 13 k-points): 66 s on 16 vCPUs (Intel Xeon).", "Together these used 3.6 vCPU-hours."]}}